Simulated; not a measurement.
{"formula": "CoCu2", "space_group": "Cmcm", "property": "electric field gradients and quadrupole couplings", "method": {"name": "r²SCAN", "program": "dft", "known_error": "In our tests on 74 crystals, none a known magnet or with a U, 83 quadrupole couplings lay typically 10% from the measured ones, but small ones can be far off, and in four salts with nearly degenerate d orbitals Fe's Mössbauer splittings were mostly 1.6 to 3 times too large."}, "notes": ["The gradients are for atoms at rest. Vzz is the tensor's principal value of largest size. A coupling is the size of eQVzz/h, for the isotope's tabulated quadrupole moment Q (Stone, IAEA, INDC(NDS)-0833, 2021). A site's number counts its element's sites in the structure's order.", "The gradients are those of the magnetic state, whose order, uneven filling of the orbitals or slight distortion can give a site a gradient or an asymmetry that the structure's symmetry forbids. Where it makes a site's atoms differ, the largest is given. An NQR line leaves out the hyperfine field of that order, which would split it.", "The remaining notes are on the crystal's structure and ground state.", "r²SCAN puts the magnetic metals Cr, Fe and Co too low in energy beside many of their compounds, so one that has been made can seem unstable, most of all where that element is among its competing phases.", "r²SCAN can give a metal moments that are too large, or that the real one lacks, and can choose the wrong order."], "caution": "Some of these results are doubtful; see the notes after them.", "values": {"sites": {"Co": {"Vzz_1e21_V_per_m2": 4.01, "asymmetry": 0.71, "isotope": "59Co", "quadrupole_coupling_size_MHz": 40.8, "highest_NQR_line_MHz": 8.27}, "Cu1": {"Vzz_1e21_V_per_m2": 0.28, "asymmetry": 0.65, "Vzz_axis": "along a (towards a neighbouring Cu)", "isotope": "63Cu", "quadrupole_coupling_size_MHz": 1.5, "highest_NQR_line_MHz": 0.803}, "Cu2": {"Vzz_1e21_V_per_m2": 0.38, "asymmetry": 0.21, "Vzz_axis": "along c", "isotope": "63Cu", "quadrupole_coupling_size_MHz": 2.03, "highest_NQR_line_MHz": 1.02}}}, "structure": {"cell": {"a": 2.498, "b": 13.198, "c": 4.112}, "sites": [["Co", "4c", 0, 0.2283, 0.25], ["Cu", "4c", 0, 0.5588, 0.25], ["Cu", "4c", 0, 0.8922, 0.25]], "relaxed_in": "r²SCAN", "starting_structure": "a calculated one from the Alexandria database"}, "ground_state": {"method": "r²SCAN", "program": "dft", "energy_above_hull_meV_per_atom": 107, "magnetic_order": "antiferromagnetic"}, "notes_on_the_results": {"notes": ["At Cu1, a coarser mesh of k-points changes the gradient by 16%.", "At Cu2, a coarser mesh of k-points changes the gradient by 14%.", "By Löwdin's projections, Cu1's d orbitals hold 9.79 electrons, and dxy + dx²−y² − (dxz + dyz)/2 − dz² is 0.00, with z along the axis of Vzz; Cu2's d orbitals hold 9.78 electrons, and dxy + dx²−y² − (dxz + dyz)/2 − dz² is 0.00, with z along the axis of Vzz. These counts move charge from anions to cations, so they compare only between sites with like neighbours, and to about 0.03 electron. A positive imbalance makes Vzz more positive, but uneven p orbitals, which aren't counted, often outweigh it.", "At Co, a coarser mesh of k-points may change the gradient by up to a quarter, or by 0.04 × 10²¹ V/m² where it is small."]}, "run_times": {"this_property": ["r²SCAN single point with electric field gradients, 2 runs (12 atoms, spin-polarised): 50 s (660 k-points) and 81 s (1,440 k-points) on 16 vCPUs (Intel Xeon).", "r²SCAN single point (12 atoms, 640 k-points, spin-polarised): 86 s on 16 vCPUs (Intel Xeon).", "Together these used 58 vCPU-minutes."]}}